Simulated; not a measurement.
{"formula": "KY2MnO5", "space_group": "Immm", "property": "refractive index and optical absorption", "method": {"name": "r²SCAN+U by independent particles, moved to HSE06's gap, without excitons, local fields, phonons or spin–orbit coupling", "program": "dft", "known_error": "We have no test on magnets, and in our tests on 54 other crystals with direct gaps over 1.2 eV, it missed the refractive index measured below the gap by 3% on average."}, "notes": ["The onsets share the error of HSE06's gap. In our tests on 44 magnetic insulators of 3d metals, HSE06 missed the measured gap, mostly an edge of absorption, by 0.7 eV on average, and was usually too wide.", "The remaining notes are on the crystal's structure and ground state.", "In our tests on oxides, the gap in r²SCAN with a U missed measured ones by 0.5 eV on average, and was about as often too wide as too narrow.", "r²SCAN+U can choose the wrong magnetic order, or give one to a crystal that really has none."], "caution": "Some of these results are doubtful; see the notes after them.", "structure": {"cell": {"a": 3.678, "b": 5.832, "c": 11.294}, "sites": [["K", "2a", 0, 0, 0], ["Y", "4j", 0.5, 0, 0.2871], ["Mn", "2c", 0.5, 0.5, 0], ["O", "2d", 0.5, 0, 0.5], ["O", "8l", 0, 0.2276, 0.351]], "relaxed_in": "r²SCAN+U (U = 1.7 eV on Mn)", "starting_structure": "a calculated one, made by putting other elements into a structure from the Materials Project or the Crystallography Open Database and relaxing it with the learned potential PET-OMat"}, "values": {"refractive_index_at_long_wavelengths": 1.96, "electronic_permittivity": 3.83, "refractive_index_at_589_nm": 2.01, "refractive_index_at_589_nm_by_polarisation": {"along a": 2.03, "along b": 1.96, "along c": 2.04}, "birefringence_at_long_wavelengths": 0.065, "birefringence_at_589_nm": 0.074, "abbe_number": null, "onset_of_direct_absorption_at_1_per_μm_eV": 2.61, "onset_above_band_gap_eV": 0.34, "onset_of_direct_absorption_at_10_per_μm_eV": 4.29, "direct_absorption_at_589_nm_per_μm": 0, "efficiency_of_an_ideal_solar_cell_0.5_μm_thick_by_direct_absorption_percent": 6.8}, "ground_state": {"method": "r²SCAN+U", "program": "dft", "energy_above_hull_meV_per_atom": 32, "magnetic_order": "antiferromagnetic"}, "notes_on_the_results": {"notes": ["Every transition is moved up by 1.43 eV, which makes the least direct gap 2.50 eV, as in HSE06. The band gap in HSE06 is 2.27 eV, and without phonons nothing is absorbed between the two.", "The transition across r²SCAN+U's least direct gap is forbidden or nearly so: its Kane energy 2|p|²/m is under 0.01 eV. No transition at that point up to 3.0 eV higher has a mean Kane energy of 1 eV.", "Some polarisation reaches 1 per μm at 2.58 eV, but from 3.37 to 3.97 eV none does, and only at 4.08 eV do they all. By axis, it is first reached at 4.07 eV along a, 2.62 eV along b and 2.58 eV along c. In between, the strongest absorption falls back to 0.00 per μm, at 3.49 eV.", "Up to 10 eV, the mean ε₂, smoothed by 0.1 eV, has 6 peaks, of which the lowest in energy and the most prominent are 0.26 at 2.7 eV, 1.5 at 4.5 eV, 4.4 at 7.8 eV and 5.1 at 9.5 eV.", "The mean index rises by 0.0802 from 656 to 486 nm, for an Abbe number of 12.6, which doesn't count, since the crystal absorbs at or near those wavelengths.", "Sunlight (AM1.5G) offers 9.4 mA/cm² above the band gap of 2.27 eV, of which a film 500 nm thick on a mirror, with no reflection at its front, absorbs 3.8 by direct transitions. With only the radiative loss of a perfect absorber with that gap, a film's efficiency would be 6.8%. That is as uncertain as the absorption near the edge.", "The shift exceeds the gap that it corrects, so the strength of the absorption near the edge is uncertain. Where that absorption is strong, the index is uncertain too, even at long wavelengths. In a magnet one shift for all transitions is crude, and those within an ion's own shell, which colour many such crystals, are missing.", "The order of its spins splits polarisations that the given structure makes alike, so the spread of the onsets is unsure, and the birefringence may owe something to that order.", "A weaker band lies below the main absorption, and the onset at 1 per μm may be either's."]}, "run_times": {"this_property": ["HSE06 single point with band energies (18 atoms, 36 k-points, bands at 3 k-points, spin-polarised): 45 s on 16 vCPUs (Intel Xeon).", "r²SCAN+U single point with independent-particle optics (18 atoms, 180 k-points, 159 bands, k·p interpolation between the k-points, spin-polarised): 1.9 min on 16 vCPUs (Intel Xeon).", "r²SCAN+U single point with independent-particle optics (18 atoms, 180 k-points, 1 k-point for the optics, 54 empty bands, spin-polarised): 24 s on 16 vCPUs (Intel Xeon).", "Together these used 50 vCPU-minutes."]}}